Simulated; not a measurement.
{"formula": "Sr3(PO4)2", "space_group": "R-3m", "property": "point defect", "of": {"defect": "O vacancy", "site": ["O", "18h", 0.156, 0.844, 0.5668]}, "method": {"name": "HSE06 supercell at one k-point, with the atoms held where r²SCAN left them after a search in PBEsol, and corrected for its size", "program": "VASP 6.6.1, with our DFT code for the band gap and the permittivities, and pydefect 0.10.1 for the correction", "known_error": "Seven anion vacancies' levels were 0.5 eV from measured ones on average."}, "notes": ["Only the nearest neighbours are listed, so longer bonds may be left out.", "The remaining notes are on the crystal's structure and ground state.", "The gap in r²SCAN is typically 20 to 30% too narrow, by our tests."], "caution": "Some of these results are doubtful; see the notes after them.", "structure": {"cell": {"a": 5.391, "c": 19.821}, "sites": [["Sr", "3a", 0, 0, 0], ["Sr", "6c", 0, 0, 0.2066], ["P", "6c", 0, 0, 0.4067], ["O", "6c", 0, 0, 0.3294], ["O", "18h", 0.156, 0.844, 0.5668]], "relaxed_in": "r²SCAN", "starting_structure": "a measured one from the Crystallography Open Database"}, "values": {"host_band_gap_eV": 7.44, "stable_charges": [2, 0], "further_charges_may_be_stable": true, "transition_levels": [{"charges": "+2/0", "above_valence_band_eV": 3.24, "below_conduction_band_eV": 4.2}]}, "ground_state": {"method": "r²SCAN", "program": "our DFT code", "energy_above_hull_meV_per_atom": 0, "magnetic_order": "none"}, "notes_on_the_results": {"notes": ["Charges from +2 to −4 were calculated, in a supercell of 78 atoms whose images lie 10.6 Å apart. There, at one mean-value k-point, away from Γ, VASP relaxed 16 defect structures with PBEsol, and then, with r²SCAN, the best at each charge that the defect held. A relaxation stops, often at its first step in the second functional, once it is predicted to gain under 4 meV more in the first or 8 meV in the second, and that gain is counted. One that runs out of steps may have up to 50 meV left. The size correction (after Kumagai and Oba) uses a static permittivity of 8.3 to 19.8 by axis. Of two sites it is on the one that is lowest at a charge of +2, by 0.99 eV in PBEsol. Its other charges were started only there, and on another site its levels may differ.", "VASP then ran HSE06 on seven of the defect's structures and on the perfect cell, with the atoms held. Those are the states that were stable in r²SCAN or might become so, and the hybrid hasn't tested any other charge. The valence-band top is the perfect cell's highest level, moved by r²SCAN's step from its k-point to the true top, and the gap of 7.4 eV is HSE06's by our DFT code.", "The study in r²SCAN has these doubts. A charge more negative than −2 would be unusual for this defect, and isn't counted. Whether a charge more negative than 0 is stable isn't known, since that turns on an energy that this method can't give. The hybrid ran only on its structures, so a level beside a charge of −4 isn't settled here either.", "As the Fermi level rises through the gap, the defect's charge seems to go from +2 to 0, then −4. (+2/0) lies 3.24 eV above the valence-band top and 4.20 eV below the conduction-band bottom. It takes more than one electron at once (negative U), and there the charge +1 lies 0.52 eV higher. (0/−4) isn't settled, and came out 6.60 eV above the valence-band top and 0.84 eV below the conduction-band bottom. It takes more than one electron at once (negative U), and there the charge −1 lies 0.38 eV higher, −2 lies 0.37 eV higher and −3 lies 0.59 eV higher.", "Counting from the valence-band top, the study from r²SCAN's energies, in the same gap, has (+2/0) at 3.12 eV; (0/−4) at 6.59 eV. Not all of that study's levels are settled.", "At a charge of +2, its nearest P (at first 1.55 Å away) moves about 0.8 Å outwards. At a charge of 0, its nearest P (at first 1.55 Å away) moves about 0.1 Å inwards. At a charge of −4, one O atom nearby moves 1.6 Å away from the site, and then has 1 P at 1.75 Å and 3 Sr at 2.37 to 2.61 Å.", "At a charge of −4 the defect has more electrons than its kind usually holds. The extra electrons may be trapped on the host's atoms beside it, and no run shows whether they would be lower if trapped far away.", "HSE06 often makes so wide a gap too narrow, by a few tenths of an eV or, in the widest, by over 2 eV, so levels may lie further from one edge or both than is given, and one just inside the true gap may be missed."]}, "run_times": {"this_property": ["Our DFT code, r²SCAN single point (13 atoms, 108 k-points): 6 s on 4 vCPUs (AMD EPYC).", "Our DFT code, HSE06 single point with band energies (13 atoms, 36 k-points, bands at 3 k-points): 30 s on 16 vCPUs (AMD EPYC).", "Our DFT code, r²SCAN single point with band energies (13 atoms, 128 k-points, bands at 4 k-points): 10 s on 4 vCPUs (AMD EPYC).", "Our DFT code, r²SCAN DFPT Γ-point phonons, permittivity and Born charges with their ground state (13 atoms, 108 k-points, further k-points of its own for the field's response): 18 s on 16 vCPUs (AMD EPYC).", "pydefect, finite-size charge corrections, 26 runs: 2 to 4 s each on 4 vCPUs, summing to 63 s.", "Its runs, timed or not, include those on the perfect crystal, and the semilocal search for the defect's structures."]}}